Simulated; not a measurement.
{"material": "Pm-3m BaNbO₃(110) on Pm-3n W(110)", "family": "joints between two conductors", "design": {"substrate": "W Pm-3n", "film": "BaNbO3", "fit": 1}, "method": "One abrupt interface between two stoichiometric slabs in vacuum, at 0 K, with the film strained to the substrate. Indices are on the axes of each space group's standard setting. Each crystal was relaxed beforehand in r²SCAN+rVV10 in VASP. The learned potential PET-MAD ranked its faces and endings, and with D3 chose the arrangement, and but for magnetic metals and some other magnets set the film's thinning and inner displacements and each slab's far face, which DFT holds as they are. r²SCAN+rVV10 in our DFT code (PAW, 480 eV, dipole correction) relaxed up to 6 Å on each side of the interface, and the same atoms of each slab alone, for up to three pairs of endings. The values are those of the pair with the highest work of separation less the cost of its two cuts, which is the potential's less what the bare slabs gain in DFT.", "check_against_measurements": {"summary": "The works were compared with published values for 30 pairs. The 6 pairs of solid elements, whose values rest on estimated surface energies, were 0.27 J/m² off (root mean square), but the 24 of a metal on a carbide, nitride or boride, mostly measured as liquid drops and then raised by 28% (the median by which the solid metals' calculated surface energies exceed their liquids' measured surface tensions), were 1.3 J/m² too high on average, and their differences hardly beat predicting none (1.15 against 1.26 J/m²). The work functions of 41 faces, nearly all of elements, were 0.31 eV off, and 0.11 eV too low on average. Works between other compounds, and the distance, are unchecked. About a fifth of the library was added after this comparison: most of its magnets, ordered alloys and semimetals, every crystal of over 24 atoms, and those with Pr, Nd or a noble gas.", "properties": {"work of separation": {"bar": "missed, with an error in a change of 1.18 J/m², against a bar of 0.45 and 1.44 for predicting no change", "least_change_taken_as_resolved": "1.45 J/m²"}, "contact potential": {"bar": "missed, with an error in a change of 0.41 eV, against a bar of 0.30 and 0.82 for predicting no change", "least_change_taken_as_resolved": "0.45 eV"}}}, "warnings": ["BaNbO₃ is taken to have no magnetic order, and so has no spin here, whether or not r²SCAN would give it a moment.", "Nothing tests how far the two crystals would react in time, or whether this interface could be grown. Other faces, endings or oxygen contents can give very different values."], "substrate": {"formula": "W", "space_group": "Pm-3n", "lattice_lengths_A": [5.037, 5.037, 5.037], "face": "(110)", "cells_in_the_ending": 1, "outer_planes_before_relaxing": "W₂, W₂ at 0.9 Å, W₂ at 1.8 Å, W₂ at 2.7 Å", "bare_work_function_eV": 4.72}, "film": {"formula": "BaNbO3", "space_group": "Pm-3m", "lattice_lengths_A": [4.087, 4.087, 4.087], "face": "(110)", "cells_in_the_ending": 1, "outer_planes_before_relaxing": "O, BaNbO at 1.4 Å, O₂ at 2.9 Å (the cut goes through a plane of O₂, and leaves it partly filled, with O)", "on_the_relaxed_bare_face": "each element's outermost atom lies at a depth of 0.0 Å for O, 1.1 Å for Ba and 1.2 Å for Nb", "note": "The lattice lengths are the unstrained crystal's, and the bare levels the strained film's.", "bare_work_function_eV": 2.99}, "fit": "3 cells of BaNbO₃(110) on 2 of W(110), with [1-11] along [1-10], in 71.8 Å² and 124 atoms; the film is strained by +0.6% and +0.6% in the plane and −0.4% along its normal", "values": {"work_of_separation_J_per_m2": 2.27, "shortest_distance_across_A": 1.97, "contact_potential_eV": -1.72}, "standard_errors": {"work_of_separation_J_per_m2": 0.07, "contact_potential_eV": 0.28, "shortest_distance_across_A": 0.02}, "definitions": {"work_of_separation_J_per_m2": "The energy to part the interface into two relaxed slabs, with the film still strained.", "shortest_distance_across_A": "The shortest distance between an atom of the substrate and one of the film.", "contact_potential_eV": "The film's work function less the substrate's, on the bare faces that join.", "standard_errors": "Rough allowances for tied endings, a field in a slab, charge in r²SCAN's bands or a semimetal's gap on the k-mesh. They aren't statistical, and leave out the method's own error."}, "search": ["the learned potential PET-MAD, with D3's dispersion, relaxed 30 placings of 2 pairs of endings, and has a work of separation of 2.12 J/m² for this one", "W ends, before relaxing and in one cell of its face, in W₂, W₂ at 0.9 Å, W₂ at 1.8 Å, W₂ at 2.7 Å", "BaNbO₃ ends, before relaxing and in one cell of its face, in O, BaNbO at 1.4 Å, O₂ at 2.9 Å (the cut goes through a plane of O₂, and leaves it partly filled, with O)"], "other_endings": ["in the same DFT with W ending in W, W₂ at 0.9 Å, W₂ at 1.8 Å, W₂ at 2.7 Å (the cut goes through a plane of W₂, and leaves it partly filled, with W), which ranks 0.05 J/m² behind: contact potential −1.15 eV and work of separation 2.42 J/m², with a bare work function of 4.15 eV for W and O–W nearest across (its joined cell's furthest atom, of W, moved 0.95 Å)", "another pair of endings ties with the first, in this ranking or in the potential's alone, so its values could have come first"], "bonding": "shortest distance across 1.97 Å (O–W, the film's atom first); contacts within 1.17 times their covalent radii and 0.7 Å of both atoms' shortest: O–W 7.0 per nm² at 1.97–2.27 Å, Nb–W 4.2 per nm² at 2.60–2.86 Å", "structure": {"cell_A": [[0.0, 7.123, 0.0], [-10.074, 0.0, 0.0], [0.0, 0.0, 38.4]], "symbols": "W W W W W W W W W W W W W W W W W W W W W W W W W W W W W W W W W W W W W W W W W W W W W W W W W W W W W W W W W W W W W W W W O Ba Nb O O O Ba Nb O O O Ba Nb O O O Ba Nb O O O Ba Nb O O O Ba Nb O O O Ba Nb O O O Ba Nb O O O Ba Nb O O O Ba Nb O O O Ba Nb O O O Ba Nb O O", "substrate_atoms": 64, "positions_from_the_learned_potential_A": [[-3.77, 1.78, 6.54], [-1.25, 1.78, 6.54], [-2.52, 4.52, 7.22], [-5.03, 6.16, 7.22], [-5.04, 3.6, 8.01], [-2.51, 7.08, 8.01], [-2.52, 2.71, 9.0], [-5.04, 0.85, 8.99], [-3.78, 5.34, 9.87], [-1.26, 5.34, 9.87], [-2.52, 0.88, 10.74], [-5.04, 2.68, 10.74], [-5.04, 0.0, 11.64], [-2.52, 3.56, 11.64], [-2.52, 6.23, 12.53], [-5.04, 4.45, 12.53], [-3.78, 1.78, 13.42], [-1.26, 1.78, 13.42], [-2.52, 4.45, 14.31], [-5.04, 6.23, 14.31], [-5.05, 3.56, 15.2], [-2.51, 7.12, 15.19], [-2.52, 2.69, 16.11], [-5.04, 0.87, 16.08], [-3.78, 5.31, 16.96], [-1.26, 5.34, 16.95], [-2.48, 0.83, 17.81], [-5.08, 2.64, 17.84], [-5.01, 0.15, 18.82], [-2.55, 3.3, 18.95], [-2.76, 5.9, 19.38], [-5.18, 4.58, 19.41], [-8.81, 1.78, 6.54], [-6.29, 1.78, 6.54], [-7.56, 4.52, 7.22], [-10.07, 6.16, 7.22], [-10.07, 3.6, 8.01], [-7.55, 7.08, 8.01], [-7.55, 2.71, 9.0], [-10.07, 0.85, 8.99], [-8.82, 5.34, 9.87], [-6.3, 5.34, 9.87], [-7.56, 0.88, 10.74], [-0.0, 2.68, 10.74], [0.0, 0.0, 11.64], [-7.56, 3.56, 11.64], [-7.56, 6.23, 12.53], [0.0, 4.45, 12.53], [-8.81, 1.78, 13.42], [-6.3, 1.78, 13.42], [-7.56, 4.45, 14.31], [0.0, 6.23, 14.31], [-10.07, 3.57, 15.21], [-7.55, 0.01, 15.2], [-7.57, 2.72, 16.14], [-10.07, 0.89, 16.11], [-8.81, 5.39, 16.97], [-6.3, 5.36, 16.98], [-7.54, 0.84, 17.86], [-0.0, 2.76, 17.88], [-10.05, 0.28, 18.92], [-7.64, 3.42, 19.0], [-7.51, 6.12, 19.6], [-0.1, 4.89, 19.38], [-2.37, 2.78, 31.86], [-9.96, 2.74, 30.79], [-3.17, 1.65, 30.67], [-1.6, 0.31, 30.63], [-0.8, 5.0, 29.29], [-2.49, 2.62, 29.11], [-1.62, 0.29, 27.79], [-1.6, 3.87, 27.79], [-9.99, 2.69, 27.8], [-2.44, 2.69, 26.34], [-0.76, 5.06, 26.34], [-10.02, 2.6, 24.78], [-3.33, 1.49, 24.86], [-1.6, 0.33, 24.91], [-0.79, 4.94, 23.79], [-2.62, 2.56, 23.29], [-1.81, 0.19, 22.12], [-1.87, 3.68, 21.65], [-0.19, 2.41, 21.98], [-0.63, 5.06, 21.27], [-5.73, 5.16, 31.86], [-3.24, 5.11, 30.79], [-6.53, 4.03, 30.67], [-4.96, 2.68, 30.63], [-4.16, 0.25, 29.29], [-5.84, 4.99, 29.11], [-4.98, 2.67, 27.79], [-4.96, 6.25, 27.79], [-3.28, 5.07, 27.8], [-5.8, 5.06, 26.34], [-4.11, 0.32, 26.34], [-3.32, 5.02, 24.82], [-6.62, 3.84, 24.89], [-4.94, 2.71, 24.97], [-4.22, 0.32, 23.62], [-5.88, 4.93, 23.34], [-5.24, 2.29, 21.84], [-5.14, 5.87, 21.58], [-3.31, 4.96, 22.19], [-4.02, 0.17, 20.66], [-9.09, 0.41, 31.86], [-6.6, 0.36, 30.79], [-9.89, 6.4, 30.67], [-8.32, 5.06, 30.63], [-7.52, 2.63, 29.29], [-9.2, 0.24, 29.11], [-8.33, 5.04, 27.79], [-8.32, 1.5, 27.79], [-6.63, 0.32, 27.8], [-9.15, 0.32, 26.34], [-7.47, 2.69, 26.34], [-6.7, 0.26, 24.75], [-10.02, 6.22, 24.85], [-8.29, 5.08, 24.96], [-7.42, 2.6, 23.69], [-9.29, 0.13, 23.24], [-8.44, 4.63, 22.29], [-8.78, 1.13, 21.31], [-7.08, 6.96, 21.5], [-7.66, 2.61, 20.81]], "relaxed_positions_A": [[-3.77, 1.78, 6.54], [-1.25, 1.78, 6.54], [-2.52, 4.52, 7.22], [-5.03, 6.16, 7.22], [-5.04, 3.6, 8.01], [-2.51, 7.08, 8.01], [-2.52, 2.71, 9.0], [-5.04, 0.85, 8.99], [-3.78, 5.34, 9.87], [-1.26, 5.34, 9.87], [-2.52, 0.88, 10.74], [-5.04, 2.68, 10.74], [-5.04, 0.0, 11.64], [-2.52, 3.56, 11.64], [-2.52, 6.23, 12.53], [-5.04, 4.45, 12.53], [-3.78, 1.78, 13.42], [-1.26, 1.78, 13.42], [-2.52, 4.45, 14.31], [-5.04, 6.23, 14.31], [-5.04, 3.56, 15.21], [-2.51, 7.13, 15.2], [-2.51, 2.7, 16.13], [-5.04, 0.87, 16.1], [-3.75, 5.35, 16.98], [-1.23, 5.35, 16.97], [-2.48, 0.87, 17.84], [-5.06, 2.64, 17.83], [-5.01, 0.12, 18.83], [-2.55, 3.38, 18.93], [-2.73, 6.02, 19.44], [-5.08, 4.57, 19.42], [-8.81, 1.78, 6.54], [-6.29, 1.78, 6.54], [-7.56, 4.52, 7.22], [-10.07, 6.16, 7.22], [-10.07, 3.6, 8.01], [-7.55, 7.08, 8.01], [-7.55, 2.71, 9.0], [-10.07, 0.85, 8.99], [-8.82, 5.34, 9.87], [-6.3, 5.34, 9.87], [-7.56, 0.88, 10.74], [-0.0, 2.68, 10.74], [0.0, 0.0, 11.64], [-7.56, 3.56, 11.64], [-7.56, 6.23, 12.53], [0.0, 4.45, 12.53], [-8.81, 1.78, 13.42], [-6.3, 1.78, 13.42], [-7.56, 4.45, 14.31], [0.0, 6.23, 14.31], [-10.06, 3.56, 15.22], [-7.55, 0.01, 15.21], [-7.56, 2.7, 16.17], [-10.07, 0.88, 16.14], [-8.79, 5.37, 17.0], [-6.28, 5.36, 16.99], [-7.53, 0.83, 17.89], [0.02, 2.71, 17.88], [-10.04, 0.19, 18.96], [-7.59, 3.46, 19.02], [-7.49, 6.13, 19.64], [-0.12, 4.81, 19.43], [-2.39, 2.8, 31.91], [-9.98, 2.76, 30.84], [-3.19, 1.68, 30.71], [-1.62, 0.33, 30.68], [-0.82, 5.03, 29.33], [-2.5, 2.64, 29.15], [-1.63, 0.31, 27.84], [-1.62, 3.9, 27.84], [-10.01, 2.71, 27.84], [-2.45, 2.71, 26.38], [-0.77, 5.09, 26.38], [-10.04, 2.62, 24.81], [-3.36, 1.5, 24.92], [-1.62, 0.35, 24.96], [-0.8, 4.97, 23.82], [-2.67, 2.57, 23.3], [-1.81, 0.2, 22.21], [-1.96, 3.69, 21.67], [-0.21, 2.41, 22.0], [-0.67, 5.05, 21.3], [-5.75, 5.18, 31.91], [-3.26, 5.13, 30.84], [-6.55, 4.05, 30.71], [-4.98, 2.71, 30.68], [-4.18, 0.28, 29.33], [-5.86, 5.01, 29.15], [-4.99, 2.69, 27.84], [-4.97, 6.27, 27.84], [-3.29, 5.09, 27.84], [-5.81, 5.09, 26.38], [-4.13, 0.34, 26.38], [-3.34, 5.04, 24.85], [-6.64, 3.84, 24.95], [-4.96, 2.72, 25.01], [-4.24, 0.32, 23.67], [-5.9, 4.94, 23.36], [-5.31, 2.28, 21.93], [-5.16, 5.89, 21.65], [-3.3, 5.05, 22.22], [-4.06, 0.19, 20.74], [-9.11, 0.43, 31.91], [-6.62, 0.39, 30.84], [-9.9, 6.43, 30.71], [-8.33, 5.08, 30.68], [-7.53, 2.65, 29.33], [-9.22, 0.27, 29.15], [-8.35, 5.06, 27.84], [-8.33, 1.52, 27.84], [-6.65, 0.34, 27.84], [-9.17, 0.34, 26.38], [-7.49, 2.71, 26.38], [-6.72, 0.27, 24.8], [-10.04, 6.23, 24.92], [-8.31, 5.09, 25.01], [-7.44, 2.62, 23.72], [-9.29, 0.14, 23.27], [-8.48, 4.66, 22.33], [-8.81, 1.16, 21.36], [-7.06, 6.99, 21.5], [-7.69, 2.64, 20.85]], "largest_force_eV_per_A": 0.079}, "run_times": ["structure search with the learned potential PET-MAD and D3 (124 atoms): 410 s on 16 vCPUs (AMD EPYC).", "r²SCAN+rVV10 relaxation of a slab in our DFT code, 5 runs (60 to 124 atoms): 55 to 334 s each on 16 vCPUs (AMD EPYC, Intel Xeon).", "r²SCAN+rVV10 single point of a slab in our DFT code, 2 runs (124 atoms): 162 to 379 s each on 60 vCPUs (AMD EPYC, Intel Xeon).", "r²SCAN+rVV10 single point of a slab in our DFT code, 3 runs (60 to 64 atoms): 123 to 159 s each on 16 vCPUs (Intel Xeon)."]}